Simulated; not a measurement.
{"formula": "C12H9ClN4OS", "space_group": "P-1", "property": "band gap under pressure", "method": {"name": "r²SCAN+rVV10, from cells of slightly less and more volume with the shape and atoms relaxed, at 0 K", "program": "dft", "known_error": "In our tests of r²SCAN on nine mostly stiff crystals without moments, the gap's dE/d ln V was on average 1.0 eV from the measured one and its dE/dP 7 meV per GPa, though a soft crystal's error per GPa can be many times that."}, "notes": ["Its molecules, chains or layers are only weakly bound to one another, so the modulus, and any slope per GPa, is rough.", "The remaining notes are on the crystal's structure and ground state.", "In a crystal of molecules, the gap in r²SCAN+rVV10 was typically 35 to 45% narrower than by G₀W₀ in our tests."], "structure": {"cell": {"a": 7.088, "b": 7.909, "c": 11.04, "alpha": 80.18, "beta": 74.76, "gamma": 85.35}, "sites": [["C", "2i", 0.0221, 0.2556, 0.096], ["C", "2i", 0.0468, 0.6308, 0.8163], ["C", "2i", 0.069, 0.4029, 0.2722], ["C", "2i", 0.0877, 0.7757, 0.9844], ["C", "2i", 0.1256, 0.6479, 0.3705], ["C", "2i", 0.125, 0.112, 0.6342], ["C", "2i", 0.2338, 0.5544, 0.8095], ["C", "2i", 0.2723, 0.6975, 0.9758], ["C", "2i", 0.3467, 0.5883, 0.8871], ["C", "2i", 0.3512, 0.8938, 0.6049], ["C", "2i", 0.3664, 0.0908, 0.7385], ["C", "2i", 0.4482, 0.9485, 0.6846], ["H", "2i", 0.0586, 0.3504, 0.7406], ["H", "2i", 0.0274, 0.8598, 0.0539], ["H", "2i", 0.0934, 0.8606, 0.4571], ["H", "2i", 0.2958, 0.4729, 0.738], ["H", "2i", 0.3579, 0.7249, 0.0379], ["H", "2i", 0.4039, 0.7816, 0.5593], ["H", "2i", 0.4292, 0.1436, 0.8031], ["H", "2i", 0.4198, 0.1178, 0.2981], ["H", "2i", 0.4941, 0.533, 0.8754], ["O", "2i", 0.1667, 0.2919, 0.3203], ["N", "2i", 0.0405, 0.8046, 0.3955], ["N", "2i", 0.0489, 0.5727, 0.292], ["N", "2i", 0.191, 0.974, 0.5778], ["N", "2i", 0.2038, 0.1715, 0.7152], ["S", "2i", 0.3123, 0.567, 0.43], ["Cl", "2i", 0.2521, 0.1528, 0.0789]], "relaxed_in": "r²SCAN+rVV10", "starting_structure": "a measured one from the Crystallography Open Database"}, "values": {"gap_slope_with_pressure_meV_per_GPa": -99.5, "gap_slope_with_log_volume_eV": 1.22, "least_direct_gap_slope_with_log_volume_eV": 1.24, "hydrostatic_bulk_modulus_GPa": 12.2}, "ground_state": {"method": "r²SCAN+rVV10", "program": "dft", "energy_above_hull_meV_per_atom": 260, "band_gap_eV": 2.21, "magnetic_order": "none"}, "notes_on_the_results": {"notes": ["With 2% less and more volume (steps of 0.02 in ln V), and the shape and atoms relaxed, the pressure changes by +0.27 and −0.22 GPa, which is a bulk modulus of 12.2 GPa. Each 1% of volume changes a by 0.36%, b by 0.20% and c by 0.36%, and the angles too.", "The r²SCAN+rVV10 gap changes by −25 meV when squeezed and by +24 meV when stretched, so dE/d ln V is 1.22 eV and dE/dP is −99.5 meV per GPa.", "The least direct gap changes by −25 meV when squeezed and by +24 meV when stretched, so its dE/d ln V is 1.24 eV and its dE/dP is −101.3 meV per GPa."]}, "run_times": {"this_property": ["r²SCAN+rVV10 relaxation in a fixed cell, 11 runs (56 atoms, 72 k-points): from 32 s (6 steps) to 3.6 min (12 steps) on 16 vCPUs, summing to 19 min.", "r²SCAN+rVV10 single point with band energies, 3 runs (56 atoms, 18 k-points): from 10 s to 21 s (both of those: bands at 44 k-points) on 16 vCPUs, summing to 49 s.", "Together these used 5.4 vCPU-hours."]}}